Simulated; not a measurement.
{"formula": "SrSO4", "space_group": "I4_1/a", "property": "relaxed structure and formation energy", "method": {"name": "r²SCAN", "program": "dft", "known_error": "On oxides and halides in our tests, it missed measured formation enthalpies by 0.07 eV per atom and volumes by 1% on average. Its competing phases and elements may have used any of our builds. Put on one zero, their energies agreed within 0.13 meV per atom in nine of ten, but about one magnetic run in fifty ended in another state."}, "notes": ["A learned potential took the relaxation's first steps, and DFT finished it. No distortion of lower symmetry was looked for, except any that an order of spins or orbitals brings, so the crystal may be unstable against one.", "The hull is built from a list of measured and predicted phases of these elements, in the same method. Most of those were relaxed by a learned potential and then loosely by DFT, which in a few left the potential's cell as it was.", "The formation energy is relative to fcc Sr (ferromagnetic in r²SCAN, unlike the real metal; the moments lower that metal by about 8 meV per Sr atom), orthorhombic S₈ and O₂ molecules.", "The gap in r²SCAN is typically 20 to 30% too narrow, by our tests."], "caution": "Some of these results are doubtful; see the notes after them.", "values": {"formation_energy_eV_per_atom": -2.387, "energy_above_hull_meV_per_atom": 37, "cohesive_energy_eV_per_atom": 5.07, "band_gap_eV": 6.82, "gap_is_direct": false, "least_direct_gap_eV": 7.01, "density_g_per_cm3": 3.98, "volume_Å3_per_atom": 12.77, "magnetic_order": "none", "dimensions_of_bonding": 3, "is_polar": false, "nearest_neighbours_Å": {"S–O": 1.48, "Sr–O": 2.62}, "neighbours": {"Sr": "8 O (4 at 2.62 and 4 at 2.63 Å) [distorted SrO₈ triangular dodecahedron; 4 more O at 3.34 Å]", "S": "4 O at 1.48 Å", "O": "1 S at 1.48 Å and 2 Sr at 2.62 and 2.63 Å"}, "shortest_distances_of_other_pairs_Å": {"Sr–Sr": 3.94}, "lowest_mixture_of_other_formulas": [{"formula": "SrS2O7", "space_group": "P-1", "share_of_atoms": 0.833, "formation_energy_eV_per_atom": -1.922, "structure_is_by_analogy": true}, {"formula": "SrO", "space_group": "Fm-3m", "share_of_atoms": 0.167, "formation_energy_eV_per_atom": -2.976, "structure_is_from": "the Materials Project"}], "energy_above_that_mixture_meV_per_atom": -290}, "measured": ["Measured on SrSO4 (celestine, Pnma): density 3.96 g/cm³.", "Measured on SrSO4 (phase not stated): density 3.96 g/cm³ (orthorhombic).", "Measured on SrSO4 (Pnma): density 3.96 g/cm³ (288 to 298 K).", "Measured on SrSO4 (celestite, Pnma): formation enthalpy -345.3 kcal/mol, or -2.496 eV/atom (298 K).", "Measured on SrSO4 (Pnma): formation enthalpy -1444.7 kJ/mol (298 K).", "Measured on SrSO4 (Pnma): formation enthalpy -1450 kJ/mol, or -2.51 eV per atom (at 298 K).", "Measured on SrSO4 (Pnma): volume 12.79 Å³/atom (diffraction).", "Measured on SrSO4 (Pnma): volume 12.83 Å³/atom (diffraction)."], "structure": {"origin_choice": 2, "cell": {"a": 5.018, "c": 12.175}, "sites": [["Sr", "4a", 0, 0.25, 0.125], ["S", "4b", 0, 0.25, 0.625], ["O", "16f", 0.0851, 0.0211, 0.6933]], "relaxed_in": "r²SCAN", "before_relaxation": {"source": "a calculated one from the Open Quantum Materials Database", "space_group": "I4_1/a", "origin_choice": 2, "cell": {"a": 5.009, "c": 11.991}, "sites": [["Sr", "4a", 0, 0.25, 0.125], ["S", "4b", 0, 0.25, 0.625], ["O", "16f", 0.0893, 0.0213, 0.6946]]}}, "notes_on_the_results": {"notes": ["Through its 8 O, Sr shares edges with 4 Sr, and corners with 8 S. Through its 4 O, S shares corners with 8 Sr.", "The crystal lies 37 meV per atom above another structure of this formula, one built by analogy with a form of SrSeO₄, in space group P2_1/c. That structure has a formation energy of −2.424 eV per atom and 13.3 Å³ per atom, and is listed with 24 atoms in its primitive cell. On its own mesh of k-points, that structure's gap is 6.8 eV in r²SCAN.", "Another structure of this formula, a measured one (COD 9004483) in space group Pnma, lies 34 meV per atom below the crystal.", "No moments survive from a start with parallel spins.", "The band gap is indirect, from a point near k = (0.28, 0.14, 0) to Γ. The least direct gap lies at a point near k = (0.06, 0, 0). Here k is in the reciprocal axes of the conventional cell."]}, "run_times": {"relaxation_and_ground_state": ["The learned potential PET-MAD, first guess at the structure, which DFT may not use (12 atoms): 11 s on 4 vCPUs (AMD EPYC).", "r²SCAN single point, 2 runs (12 atoms): 13 s (243 k-points) and 15 s (75 k-points, spin-polarised) on 4 vCPUs (Intel Xeon).", "r²SCAN relaxation (12 atoms, 75 k-points, 5 steps): 18 s on 4 vCPUs (Intel Xeon).", "r²SCAN single point with band energies, 3 runs (12 atoms, 75 k-points): from 9 s (bands at 13 k-points) to 15 s (bands at 81 k-points) on 4 vCPUs (Intel Xeon), summing to 34 s.", "Together these used 6.1 vCPU-minutes."]}}